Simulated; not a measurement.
{"formula": "Fe4O5", "space_group": "Cmc2_1", "property": "the elastic constants, and the bulk, shear and Young's moduli", "method": {"name": "small strains, starting from the crystal as relaxed in rVV10", "program": "VASP 6.6.1", "run_in": "rVV10", "as_run": ["VASP strained the relaxed crystal, in rVV10."], "in_general": "The cell is strained slightly along each independent direction, its atoms are relaxed, and the elastic constants are read from the stresses, in the ground state's own method and magnetic order. The moduli are Hill's means for a dense polycrystal at 0 K. They say how a perfect crystal gives at first, and nothing of when it yields or breaks. Our DFT code, VASP or ABINIT gives the forces and stresses, and our own scripts fit the constants to them. Outside our DFT code they also relax the atoms, and they correct VASP's stress for its cutoff.", "caveats": ["The ground state's runs didn't search the filling of the open d or f shell, so a state of lower energy, perhaps with a gap, may have been missed."]}, "notes": ["VASP strained the relaxed crystal, in rVV10."], "values": {"bulk_modulus_in_GPa": null, "shear_modulus_in_GPa": null, "Young's_modulus_in_GPa": null}, "structure": {"cell": {"a": 2.837, "b": 9.99, "c": 12.736}, "sites": [["Fe", "4a", 0, 0.0046, 0], ["Fe", "4a", 0, 0.237, 0.1291], ["Fe", "4a", 0, 0.2515, 0.8714], ["Fe", "4a", 0, 0.4912, 0.2509], ["O", "4a", 0, 0.1264, 0.3018], ["O", "4a", 0, 0.1538, 0.7148], ["O", "4a", 0, 0.3468, 0.0023], ["O", "4a", 0, 0.3991, 0.3999], ["O", "4a", 0, 0.4177, 0.6139]], "relaxed_in": "rVV10", "starting_structure": "a measured one from the Crystallography Open Database"}, "notes_on_the_results": {"notes": ["Stiffness: no result. A strained cell's calculation didn't finish."]}, "run_times": {"this_calculation": ["The learned potential PET-OMat, finite-difference Hessian to precondition DFT's relaxation, 2 runs (18 atoms): 12 to 13 s each on 4 vCPUs (AMD EPYC).", "VASP, rVV10 relaxation in a fixed cell for the elastic constants, unfinished (18 atoms, 2,000 k-points, spin-polarised): 10 h on 32 vCPUs (AMD EPYC).", "Together these used 320 vCPU-hours."]}}